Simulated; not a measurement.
{"formula": "Ba2AlNbO6", "space_group": "Fm-3m", "property": "elastic stiffness", "method": {"name": "r²SCAN, from the stresses under strains of about 1% with the atoms relaxed, at 0 K", "program": "dft", "known_error": "In our tests of r²SCAN on semiconductors and insulators without moments, the bulk modulus was typically 6% from the measured one (167 crystals), and the shear modulus 4%, mostly too high (57)."}, "notes": ["The constants are the independent ones, in Voigt's notation.", "The first three moduli are a polycrystal's, as Hill's means of Reuss's and Voigt's bounds, and they give the sound speeds and the Debye temperature. The hydrostatic bulk modulus is a single crystal's, in the limit of zero pressure. The minimum conductivity is Cahill's estimate of what vibrations alone would carry in the same solid fully disordered, at high temperature, and isn't the crystal's.", "An elastically stable crystal can still have unstable vibrations.", "The remaining notes are on the crystal's structure and ground state.", "In a wide-gap oxide of Ti, V, Nb, Ta, Mo or W, the gap in r²SCAN is typically 0 to 15% below the measured edge of absorption, by our tests."], "structure": {"cell": {"a": 7.976}, "sites": [["Ba", "8c", 0.25, 0.25, 0.25], ["Al", "4a", 0, 0, 0], ["Nb", "4b", 0.5, 0.5, 0.5], ["O", "24e", 0.2476, 0, 0]], "relaxed_in": "r²SCAN", "starting_structure": "a calculated one from the Alexandria database"}, "values": {"bulk_modulus_GPa": 175, "shear_modulus_GPa": 105, "young_modulus_GPa": 262, "poisson_ratio": 0.25, "elastically_stable": true, "elastic_constants_GPa": {"C11": 269, "C12": 128, "C44": 137}, "density_g_per_cm3": 6.42, "hydrostatic_bulk_modulus_GPa": 175, "bulk_modulus_bounds_GPa": [175, 175], "shear_modulus_bounds_GPa": [99.3, 110], "universal_anisotropy_index": 0.55, "bulk_over_shear_modulus": 1.67, "young_moduli_along_x_y_z_GPa": [186, 186, 186], "linear_compressibilities_along_x_y_z_per_TPa": [1.9, 1.9, 1.9], "longitudinal_sound_speed_km_per_s": 7.0, "transverse_sound_speed_km_per_s": 4.04, "mean_sound_speed_km_per_s": 4.49, "debye_temperature_K": 573, "minimum_lattice_thermal_conductivity_W_per_m_K": 1.5}, "ground_state": {"method": "r²SCAN", "program": "dft", "energy_above_hull_meV_per_atom": 10, "magnetic_order": "none"}, "run_times": {"this_property": ["r²SCAN relaxation in a fixed cell for the elastic constants, 2 runs (10 atoms, 5×5×5 k-mesh, 4 steps): 15 to 18 s each on 4 vCPUs (AMD EPYC)."]}}